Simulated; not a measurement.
{"formula": "Na6O(SO4)2", "space_group": "Fm-3m", "property": "dielectric response", "method": {"name": "r²SCAN perturbation theory, at 0 K", "program": "dft", "known_error": "In our tests against measurements, in r²SCAN, electronic permittivities of main-group and closed-shell compounds were typically 4% too high (65 crystals), and static ones under 20 were 4% off (85, mostly measured at room temperature)."}, "notes": ["The indices and the reflectance, at normal incidence, hold well below the gap and above the vibrations, and the polarisability is by Clausius and Mossotti's relation.", "Tensors have x along a and y in the plane of a and b, and a Born tensor is that of the atom at its site's listed position, with a row for each direction of the field. An element's sites are numbered in the structure's order.", "The listed frequencies are harmonic, at Γ and transverse, with each degenerate set given once. Stability away from Γ wasn't calculated.", "The remaining notes are on the crystal's structure and ground state.", "The gap in r²SCAN is typically 20 to 30% too narrow, by our tests."], "values": {"static_permittivity": 4.91, "electronic_permittivity": 2.24, "ionic_permittivity": 2.67, "refractive_index": 1.5, "principal_refractive_indices": [1.497, 1.497, 1.497], "birefringence": 0.0, "reflectance_below_the_gap": 0.04, "electronic_polarisability_Å3_per_formula_unit": 15.6, "static_permittivity_tensor": [[4.91, 0, 0], [0, 4.91, 0], [0, 0, 4.91]], "electronic_permittivity_tensor": [[2.24, 0, 0], [0, 2.24, 0], [0, 0, 2.24]], "born_charges_e": [{"site": "Na", "mean": 1.03, "tensor": [[0.84, 0, 0], [0, 1.12, 0], [0, 0, 1.12]]}, {"site": "S", "mean": 3.1}, {"site": "O1", "mean": -1.6}, {"site": "O2", "mean": -1.35, "tensor": [[-1.35, -0.33, -0.33], [-0.33, -1.35, -0.33], [-0.33, -0.33, -1.35]]}], "infrared_active_frequencies_cm-1": [179, 229, 359, 611, 1132], "permittivity_that_each_adds": [1.11, 0.84, 0.41, 0.09, 0.22], "other_optical_frequencies_cm-1": [49, 138, 140, 193, 200, 218, 230, 291, 451, 477, 618, 984, 989, 1116], "highest_polar_longitudinal_frequency_cm-1": 1191}, "structure": {"cell": {"a": 9.627}, "sites": [["Na", "24e", 0.2367, 0, 0], ["S", "8c", 0.25, 0.25, 0.25], ["O", "4a", 0, 0, 0], ["O", "32f", 0.3389, 0.3389, 0.3389]], "relaxed_in": "r²SCAN", "starting_structure": "a calculated one from the Materials Project"}, "ground_state": {"method": "r²SCAN", "program": "dft", "energy_above_hull_meV_per_atom": 0, "magnetic_order": "none"}, "notes_on_the_results": {"notes": ["Of the 2.67 that the ions add to the mean permittivity, 1.11 comes from the vibration at 179 cm⁻¹ (kinetic energy 51% Na, 35% O and 14% S), 0.84 from that at 229 cm⁻¹ (91% Na) and 0.41 from that at 359 cm⁻¹ (82% O and 18% Na). The polar vibrations' mean frequency, weighted by what each adds and taken over inverse squares, is 222 cm⁻¹.", "The lowest optical vibration's kinetic energy is 58% O and 42% Na, and the highest one's 55% O and 45% S.", "The structure's symmetry forbids piezoelectricity."]}, "run_times": {"this_property": ["r²SCAN DFPT Γ-point phonons, permittivity and Born charges with their ground state (17 atoms, 4×4×4 k-mesh, further k-points of its own for the field's response): 23 s on 16 vCPUs (AMD EPYC)."]}}